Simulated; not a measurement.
{"formula": "Y2Ir2Al", "space_group": "Immm", "property": "relaxed structure and formation energy", "method": {"name": "r²SCAN", "program": "our DFT code", "known_error": "On alloys and other crystals with few anions or none in our tests, it missed measured formation enthalpies by 0.05 eV per atom and volumes by 1.5% on average. Its competing phases and elements may have used one too. Put on one zero, their energies agreed within 0.13 meV per atom in nine of ten, but about one magnetic run in fifty ended in another state."}, "notes": ["A learned potential took the relaxation's first steps, and DFT finished it. No distortion of lower symmetry was looked for, except any that an order of spins or orbitals brings, so the crystal may be unstable against one.", "The values with spin–orbit coupling rest on a further run, with no atom moved. All the others leave it out. In our tests on six compounds, our DFT code and VASP differed by 0.01 eV per atom on average in the coupling's effect on the formation energy.", "The hull is built from a list of measured and predicted phases of these elements, in the same method. Most of those were relaxed by a learned potential and then loosely by DFT, which in a few left the potential's cell as it was.", "In our tests the cohesive energies of 22 transition metals missed by 0.4 eV per atom on average, and a compound carries its elements' errors in proportion.", "The states at the Fermi level are averaged over about 0.1 eV.", "The formation energy is relative to hcp Y (ferromagnetic in r²SCAN, unlike the real metal; the moments lower it by about 40 meV per atom), fcc Ir and fcc Al.", "Our list of phases has no other structure of this formula, so none was compared."], "structure": {"cell": {"a": 4.08, "b": 5.816, "c": 8.497}, "sites": [["Y", "4i", 0, 0, 0.3021], ["Ir", "4g", 0, 0.2582, 0], ["Al", "2b", 0, 0.5, 0.5]], "relaxed_in": "r²SCAN", "before_relaxation": {"source": "a calculated one, made by putting other elements into a structure from the Materials Project or the Crystallography Open Database and relaxing it with the learned potential PET-OMat", "space_group": "Immm", "cell": {"a": 4.081, "b": 5.812, "c": 8.595}, "sites": [["Y", "4i", 0, 0, 0.2999], ["Ir", "4g", 0, 0.2614, 0], ["Al", "2b", 0, 0.5, 0.5]]}}, "values": {"formation_energy_eV_per_atom": -0.998, "energy_above_hull_meV_per_atom": 0, "cohesive_energy_eV_per_atom": 6.21, "band_gap_eV": 0.0, "states_at_fermi_level_per_eV_per_atom": 0.46, "unenhanced_sommerfeld_coefficient_mJ_per_K2_per_mol_of_atoms": 1.08, "density_g_per_cm3": 9.7, "volume_Å3_per_atom": 20.17, "magnetic_order": "none", "formation_energy_with_spin_orbit_eV_per_atom": -0.986, "band_gap_with_spin_orbit_eV": 0.0, "states_at_fermi_level_with_spin_orbit_per_eV_per_atom": 0.43, "dimensions_of_bonding": 3, "is_polar": false, "nearest_neighbours_Å": {"Ir–Al": 2.53, "Y–Ir": 2.97}, "neighbours": {"Y": "6 Ir (2 at 2.97 and 4 at 2.99 Å), 4 Al (2 at 3.28 and 2 at 3.36 Å) and 5 Y (1 at 3.36 and 4 at 3.66 Å)", "Ir": "2 Al at 2.53 Å (107° apart), 2 Ir at 2.81 and 3.00 Å and 6 Y (2 at 2.97 and 4 at 2.99 Å)", "Al": "4 Ir at 2.53 Å and 8 Y (4 at 3.28 and 4 at 3.36 Å) [icosahedron]"}, "lowest_mixture_of_other_formulas": [{"formula": "Y3Ir3Al", "space_group": "Cmcm", "share_of_atoms": 0.7, "formation_energy_eV_per_atom": -0.956, "structure_is_from": "Alexandria"}, {"formula": "YIrAl", "space_group": "Pnma", "share_of_atoms": 0.3, "formation_energy_eV_per_atom": -1.014, "structure_is_by_analogy": true}], "energy_above_that_mixture_meV_per_atom": -25}, "notes_on_the_results": {"notes": ["The relaxed crystal is itself among the listed phases, one from OQMD.", "No lower state came from starting with parallel or opposed spins."]}, "run_times": {"relaxation_and_ground_state": ["The learned potential PET-MAD, first guess at the structure, which DFT may not use (5 atoms): 10 s on 4 vCPUs (AMD EPYC).", "Our DFT code, r²SCAN single point, 9 runs: from 8 s (5 atoms, 96 k-points, spin-polarised) to 26 s (10 atoms, 180 k-points, spin-polarised, light settings) on 4 vCPUs (AMD EPYC), summing to 2.1 min.", "Our DFT code, r²SCAN single point, 2 runs (10 atoms, 180 k-points, spin-polarised, light settings): 8 to 11 s each on 16 vCPUs (AMD EPYC).", "Our DFT code, r²SCAN relaxation (5 atoms, 576 k-points, 5 steps): 11 s on 16 vCPUs (AMD EPYC).", "Our DFT code, r²SCAN single point with band energies (5 atoms, 576 k-points, bands at 331 k-points): 19 s on 4 vCPUs (AMD EPYC).", "Our DFT code, r²SCAN single point with density of states (5 atoms, 256 k-points, 2,048-point k-mesh for the density of states): 15 s on 4 vCPUs (AMD EPYC).", "Our DFT code, r²SCAN+SOC single point with density of states (5 atoms, 256 k-points, 2,048-point k-mesh for the density of states): 17 s on 16 vCPUs (AMD EPYC).", "Together these used 24 vCPU-minutes."]}}